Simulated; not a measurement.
{"formula": "Ba5Re3O15Cl", "space_group": "P6_3cm", "property": "piezoelectric response", "method": {"name": "r²SCAN, from the Berry phases and stresses of strained cells, the Born charges and the vibrations at Γ, at 0 K", "program": "dft", "known_error": "In our tests of r²SCAN on three crystals like wurtzite, d₃₃ was 2 to 20% from the measured one, and a soft crystal's coefficients, or those whose electrons' and atoms' parts largely cancel, can be much further off."}, "notes": ["The coefficients are the independent ones of one domain, in Voigt's notation, with x along a and y in the plane of a and b. e is for a held strain, and d for a free crystal. Both change sign in the inverted crystal.", "The values leave out spin–orbit coupling.", "The remaining notes are on the crystal's structure and ground state.", "The gap in r²SCAN is typically 20 to 30% too narrow, by our tests."], "values": {"largest_longitudinal_e_C_per_m2": 0.32, "largest_longitudinal_d_pC_per_N": 6.8, "largest_shear_d_pC_per_N": 10.2, "size_of_hydrostatic_d_pC_per_N": 0.4, "largest_longitudinal_g_mV_m_per_N": 67.6, "largest_thickness_coupling_k2_percent": 1.2, "largest_shear_thickness_coupling_k2_percent": 2.1, "largest_clamped_film_e31f_C_per_m2": 0.31, "largest_harvesting_figure_GPa": 0.98, "e_C_per_m2": {"e15": -0.22, "e31": 0.16, "e33": -0.32}, "d_pC_per_N": {"d15": -10.2, "d31": 3.2, "d33": -6.8}, "elastic_constants_GPa": {"C11": 94.6, "C12": 41.2, "C13": 41.0, "C33": 86.3, "C44": 21.7}}, "structure": {"cell": {"a": 10.963, "c": 7.811}, "sites": [["Ba", "4b", "1/3", "2/3", 0], ["Ba", "6c", 0.2632, 0, 0.2396], ["Re", "6c", 0.3916, 0, 0.7946], ["O", "6c", 0.2965, 0, 0.6165], ["O", "12d", 0.1304, 0.5527, 0.2551], ["O", "12d", 0.1316, 0.3897, 0.9353], ["Cl", "2a", 0, 0, 0.4565]], "relaxed_in": "r²SCAN", "starting_structure": "a calculated one from the Materials Project"}, "ground_state": {"method": "r²SCAN", "program": "dft", "energy_above_hull_meV_per_atom": 0, "magnetic_order": "none"}, "notes_on_the_results": {"notes": ["The longitudinal e is largest in size along c, at −0.32 C/m². Of that, +0.01 comes from the electrons with the atoms held, and −0.33 from the atoms' shifts, to which the vibration at 115 cm⁻¹ (79% Ba and 12% Re, by kinetic energy) gives −0.31.", "A plate's most nearly longitudinal thickness vibration has a coupling k² of up to 1.2%, with the plate's normal along c. Along it, the static permittivity with the cell held is 10.9, and the stiffness against stretching is 86 GPa. A shear thickness vibration's k² is up to 2.1%, with the normal along any direction normal to c. Its motion is along (x, y, z) = (0.00, 0.00, 1.00) if the normal lies along x, with an e of 0.22 C/m² in size and a stiffness at zero field of 21.7 GPa. The static permittivity along that normal is 12.0.", "In a film that its substrate holds in the plane, the transverse coefficient e₃₁,f, which is the charge on its faces for a stretch in the plane, is up to 0.31 C/m² in size, with the film's normal along c. With that normal, e₃₁,f is +0.31 C/m² for any stretch in the plane. Of the +0.31, +0.01 comes from the electrons with the atoms held, and +0.30 from the atoms' shifts, to which the vibration at 88 cm⁻¹ (56% Ba, 24% Re and 17% O, by kinetic energy) gives +0.44. The harvesting figure e₃₁,f²/ε is up to 0.98 GPa, with the normal along c, where the film's relative permittivity is 11.1.", "In size, the largest longitudinal d is 6.8 pC/N, along c. The largest voltage coefficient g of a plate with electrodes on its faces, which is d over the free crystal's permittivity, both along its normal, is 67.6 mV m/N, along c. The largest shear coefficient of any cut is 10.2 pC/N in size, with the field along any direction normal to c, and the shear in a plane that contains the field. The hydrostatic coefficient, which is the polarisation that an equal pressure on all sides gives, is 0.4 pC/N in size. For a field along the polar axis, in whichever sense gives the larger result, the least of the three principal strain coefficients is −3.2 pC/N."]}, "run_times": {"this_property": ["r²SCAN DFPT Γ-point phonons, permittivity and Born charges with their ground state (48 atoms, 3×3×3 k-mesh, further k-points of its own for the field's response): 11 s on one H100 GPU.", "r²SCAN single point with Berry-phase polarisation, 5 runs (48 atoms, 36 k-points): 17 to 33 s each on 16 vCPUs (Intel Xeon), summing to 2.2 min.", "Together these used 35 vCPU-minutes and 11 s of an H100."]}}